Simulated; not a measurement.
{"formula": "Ca6RhAu2", "space_group": "P-62m", "property": "optical response and colour of a metal", "method": {"name": "r²SCAN", "program": "dft", "known_error": "In our tests on 21 metals, its reflectance near 633 nm missed the measured one by 4 percentage points in the median, but by 19 to 28 in copper, TiN and AuAl₂, and in an earlier test by 38 in VN."}, "notes": ["The spectrum is that of independent particles, without local fields or spin–orbit coupling. The free electrons' damping isn't calculated, but taken as 0.1 eV. The transitions between bands are smeared by 0.1 eV, and their lifetimes, which would smooth peaks and dips, are left out.", "A reflectance is a flat surface's at normal incidence, and the colour is that of its mirror reflection in daylight. They and ε are means over polarisations. The film is free-standing and has that mean ε, and the sunlight is AM1.5G. The sphere is far smaller than the wavelength, and a value for a range is a mean over photon energy.", "r²SCAN puts the filled d bands of Au too high, so any transitions from them begin too low, in a true metal by some tenths of an eV.", "The lowest plasmon is taken as the first energy at which ε₁ rises through zero with an ε₂ under 2, or under 5 if that zero is sharp. The strongest peak of energy loss can lie far higher."], "structure": {"cell": {"a": 8.051, "c": 4.354}, "sites": [["Ca", "3f", 0.4063, 0, 0], ["Ca", "3g", 0.7529, 0, 0.5], ["Rh", "1a", 0, 0, 0], ["Au", "2d", "1/3", "2/3", 0.5]], "relaxed_in": "r²SCAN", "starting_structure": "a guess, made by putting other elements into another crystal's structure, and relaxing or resizing it with learned potentials"}, "values": {"unscreened_plasma_energy_of_free_electrons_eV": 2.54, "least_unscreened_plasma_energy_over_polarisations_eV": 2.38, "polarisation_of_plasmon_and_onset": "along c", "lowest_plasmon_eV": 3.38, "interband_onset_eV": null, "width_of_clear_window_above_plasmon_eV": 0.0, "reflectance_percent": {"450 nm": 55, "550 nm": 61, "633 nm": 62, "650 nm": 62}, "permittivity_at_633_nm": {"ε1": -7.9, "ε2": 12}, "interband_ε2": {"0.5 eV": 55, "0.75 eV": 45, "1 eV": 42, "1.25 eV": 25, "1.5 eV": 20, "2 eV": 12, "3 eV": 4.4, "5 eV": 4.0}, "plasmonic_quality_−ε1/ε2_at_633_nm": 0.64, "colour_CIELAB": {"L*": 82, "a*": -2, "b*": 5, "C*": 5}, "sunlight_absorbed_by_an_opaque_piece_percent": 38, "daylight_through_a_10_nm_film_percent": 38, "width_of_hyperbolic_range_eV": 0.0, "absorption_of_a_small_sphere_in_water_um2_per_um3": {"400 to 700 nm": 36, "700 to 1350 nm": 5.9}, "mean_interband_ε2_from_800_to_2500_nm": 37}, "ground_state": {"method": "r²SCAN", "program": "dft", "energy_above_hull_meV_per_atom": 0, "magnetic_order": "none"}, "notes_on_the_results": {"notes": ["The free electrons' plasma energy is 2.54 eV (2.4 across c and 2.8 along c). The plasmon is given for light polarised along c, where the crystal conducts best. That polarisation's ε₁ first rises through zero at 1.00 eV, but with an ε₂ of 28 that is too damped to count as a plasmon. The lowest zero that is sharp, or has little loss, is the plasmon at 3.38 eV. By axis, the lowest plasmons are: none under 8 eV (a zero at 0.59 eV is too damped) across c and 3.38 eV (a zero at 1.00 eV is too damped) along c.", "Up to 8 eV, the mean ε₂ of the transitions between bands has a local peak of 4.4 at 5.8 eV. For light polarised along c, the ε₂ of the transitions between bands is already over 1 at 0.3 eV, the lowest energy that is looked at, so no onset is given. It is over 1 at the plasmon, so no clear window, in which it would stay under 1, opens there.", "Between 0.5 and 5 eV, a small sphere of it in water absorbs with its most prominent peak at 3.92 eV, where its cross-section for each volume is 88 μm² per μm³ and ε is −1.5 + 3.5i. The sphere's plasmon needs ε₁ near −3.5 and a small ε₂.", "From 0.59 eV to 0.90 eV, ε₁ is negative for one polarisation and positive for another, and that is the widest of several such stretches. But to count as hyperbolic it has to be larger in size than ε₂ in both, and no such range is 0.05 eV wide. Within that stretch it comes nearest at 0.76 eV, where ε is 8.6 + 48i across c and −22 + 42i along c."]}, "run_times": {"this_property": ["r²SCAN single point with independent-particle optics (9 atoms, 360 k-points, 161 bands, k·p interpolation between the k-points): 2.1 min on 4 vCPUs (AMD EPYC)."]}}